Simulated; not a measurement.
{"formula": "BaMg2Ti2O7", "space_group": "Imm2", "property": "orbital make-up of the electronic states", "method": {"name": "r²SCAN, with Löwdin's projections of the states", "program": "our DFT code", "known_error": "In our tests on 61 crystals, our DFT code and VASP agreed within 0.05 eV on a centre and 1 point on a share nine times in ten, but another choice of orbitals often changes a share by 10 to 60% of itself, and typically moves a centre by 0.1 eV, or by 0.3 for an early metal's d and 0.7 for a metal's p."}, "notes": ["Our DFT code projects the states on free atoms' orbitals, made orthogonal by Löwdin's method, and our own script averages over energy, so counts and shares are approximate.", "A shell's centre is the mean energy of the middle 80% of its filled states, over all its element's atoms, and its marks are the means around their 10% and 90% points. Its count includes its share of the bonds, so a formally empty shell has one too.", "What a shell has below the lowest energy that is counted, as in the 2s bands of N, O and F, is left out, so its count can be short.", "Energies are from the valence-band top, and states are counted down to −12 eV, or −17 for Ba 5p. A shell may have gaps between its marks, so its centre is a mean and needn't be a level. Weight in a distant band can pull a mark far out, and the centre too.", "The shares of the highest filled and the lowest empty state are means over any states that are degenerate with them. Those within 0.3 eV can differ, since a flatter band nearby can outweigh that state.", "The rest of the states lies in shells that aren't named, such as most elements' outer s, or in no orbital, as between the atoms. Most metals' empty p shells aren't projected on, so their neighbours' counts and shares take in part of that weight.", "The empty d shell of Ba is projected on for the shares, and not for the counts.", "The d shell of Ba is wide enough to take in part of the neighbours' states, so its weight in the filled states can be too high.", "These states are calculated without spin–orbit coupling, which would split Ba 5p.", "The remaining notes are on the crystal's structure and ground state.", "The gap in r²SCAN is typically 20 to 30% too narrow, by our tests."], "structure": {"cell": {"a": 3.991, "b": 16.661, "c": 4.143}, "sites": [["Ba", "2a", 0, 0, 0], ["Mg", "4d", 0, 0.25, 0.4732], ["Ti", "4d", 0, 0.3839, 0.0185], ["O", "2b", 0, 0.5, 0.9703], ["O", "4d", 0, 0.1206, 0.473], ["O", "4d", 0, 0.2671, 0.9686], ["O", "4d", 0, 0.3793, 0.4537]], "relaxed_in": "r²SCAN", "starting_structure": "a calculated one from the Alexandria database"}, "values": {"filled_shells": {"Ba 5p": {"electrons_per_atom": 5.9, "centre_eV": -10.34, "lower_mark_eV": -10.6, "upper_mark_eV": -8.7}, "Ti 3d": {"electrons_per_atom": 2.0, "centre_eV": -3.18, "lower_mark_eV": -4.4, "upper_mark_eV": -1.7}, "O 2p": {"electrons_per_atom": 5.1, "centre_eV": -2.38, "lower_mark_eV": -4.2, "upper_mark_eV": -0.8}}, "shares_within_0.3_eV_of_the_valence_band_top_percent": {"O 2p": 98, "Ba 5d": 1, "the rest": 1}, "shares_within_0.3_eV_of_the_conduction_band_bottom_percent": {"Ti 3d": 90, "O 2p": 7, "Ba 5d": 1, "the rest": 2}, "shares_of_the_highest_filled_state_percent": {"O 2p": 99, "the rest": 1}, "shares_of_the_lowest_empty_state_percent": {"Ti 3d": 88, "O 2p": 8, "Ba 5d": 3, "the rest": 1}}, "ground_state": {"method": "r²SCAN", "program": "our DFT code", "energy_above_hull_meV_per_atom": 28, "magnetic_order": "none"}, "notes_on_the_results": {"notes": ["The highest energy at which Ba 5p holds most of the states is −10.13 eV, and the next band begins 4.95 eV above that."]}, "run_times": {"this_property": ["Our DFT code, r²SCAN single point with density of states, 2 runs (12 atoms, 7×7×7 k-mesh, 14×14×14 k-mesh for the density of states): 34 to 36 s each on 16 vCPUs (AMD EPYC).", "Of these, the runs added for the analysis of the shells (methods run: r²SCAN) used 9.1 vCPU-minutes.", "Of these, the runs added for the analysis of the band edges (methods run: r²SCAN) used 9.6 vCPU-minutes.", "A calculation may also rest on runs that weren't added for it."]}}